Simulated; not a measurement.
{"formula": "NaCoCl3", "space_group": "C2/c", "property": "magnetic ordering temperature, exchange couplings and magnons", "method": {"name": "r²SCAN+U+rVV10 (U = 2.3 eV on Co) fit to collinear orders' energies, with a classical Monte Carlo", "program": "The DFT code and UppASD 6.0.2", "known_error": "On oxides and fluorides with a U it was mostly too low, and came within a quarter of the measured ordering temperature for 7 of 9 in our first test but only 1 of 11 in a second, where it gave 0.1 to 2 times the measured one, and it was far too high for a ferromagnetic iodide."}, "notes": ["These values belong to the calculated collinear order, which may well not be the real one, and another order would have others.", "The couplings are from the energies of collinear orders, with the relaxed crystal held. 19 runs were made, in cells of up to 40 atoms. The k-meshes have 12 to 24 points.", "The model leaves out anisotropy, which can hold a collinear order against a small gain.", "The Curie–Weiss temperature is much rougher than an ordering temperature, and can have the wrong sign where couplings compete.", "A coupling's neighbours are the number of such pairs that an atom of its first site has, on average.", "With the same couplings, quantum spins S would have mean-field and Curie–Weiss temperatures (S + 1)/S times as large as these classical ones.", "With a U the couplings and magnons may still be too strong. Classical spins order too low, which can hide that in the temperature.", "The remaining notes are on the crystal's structure and ground state.", "In our tests on five chlorides and bromides, the gap in r²SCAN with a U was up to 1.5 eV too narrow.", "r²SCAN+U+rVV10 can choose the wrong magnetic order, or give one to a crystal that really has none."], "caution": "Some of these results are doubtful; see the notes after them.", "structure": {"cell": {"a": 13.935, "b": 11.826, "c": 6.768, "beta": 115.99}, "sites": [["Na", "4e", 0, 0.1012, 0.25], ["Na", "4e", 0, 0.7513, 0.25], ["Co", "8f", 0.2012, 0.4193, 0.1448], ["Cl", "8f", 0.1185, 0.0774, 0.6926], ["Cl", "8f", 0.1302, 0.2569, 0.1903], ["Cl", "8f", 0.1373, 0.4292, 0.7649]], "relaxed_in": "r²SCAN+U+rVV10 (U = 2.3 eV on Co)", "starting_structure": "a calculated one from the Alexandria database"}, "values": {"neel_temperature_K": 6.5, "mean_field_temperature_K": 30, "curie_weiss_temperature_K": -31, "model_keeps_the_order": false, "magnon_bandwidth_meV": null, "mean_spins_with_what_they_induce_μB": {"Co": 3.0}, "chief_couplings": [{"pair": "Co–Co", "distance_Å": 3.88, "neighbours": 2, "spins": "opposed", "J_meV": -3.76}, {"pair": "Co–Co", "distance_Å": 4.91, "neighbours": 1, "spins": "opposed", "J_meV": -0.05}, {"pair": "Co–Co", "distance_Å": 5.41, "neighbours": 1, "spins": "opposed", "J_meV": 0.0}, {"pair": "Co–Co", "distance_Å": 5.81, "neighbours": 1, "spins": "parallel", "J_meV": 0.04}, {"pair": "Co–Co", "distance_Å": 5.94, "neighbours": 1, "spins": "opposed", "J_meV": 0.0}, {"pair": "Co–Co", "distance_Å": 6.09, "neighbours": 2, "spins": "parallel", "J_meV": 0.03}, {"pair": "Co–Co", "distance_Å": 6.36, "neighbours": 1, "spins": "parallel", "J_meV": -0.16}, {"pair": "Co–Co", "distance_Å": 6.77, "neighbours": 2, "spins": "parallel", "J_meV": 0.05}, {"pair": "Co–Co", "distance_Å": 7.44, "neighbours": 2, "spins": "opposed", "J_meV": -0.09}, {"pair": "Co–Co", "distance_Å": 7.81, "neighbours": 1, "spins": "opposed", "J_meV": -0.17}, {"pair": "Co–Co", "distance_Å": 7.81, "neighbours": 1, "spins": "parallel", "J_meV": -0.14}]}, "ground_state": {"method": "r²SCAN+U+rVV10", "program": "dft", "energy_above_hull_meV_per_atom": 66, "magnetic_order": "antiferromagnetic"}, "notes_on_the_results": {"notes": ["They are fitted to E = −Σ J e·e over pairs of unit vectors, so a positive J favours parallel spins. There are 11 couplings, out to 7.8 Å, which take in those of longer bonds. The fit misses the energies by 0.00 meV per spin, where those energies span 7.9 meV per spin.", "All of one atom's couplings add up to: Co +7.82 meV. In such a sum each counts as positive where it favours this order. In the model, parallel spins lie 7.9 meV per spin above this order, with the structure held.", "Cooled in UppASD, the model ends in a spiral or canted state, 0.02 meV per spin below this order. That gain is 0.5% of the cooled state's energy. In that state the Co–Co pairs at 5.81 Å that are parallel in this order have a mean cosine of −0.34, and the Co–Co pairs at 6.36 Å that are parallel in this order have a mean cosine of −0.34.", "In a classical Monte Carlo (UppASD) the cooled state orders at 6.5 K, against 30 K in mean field. That state isn't the collinear order that was calculated, but is nearly level with it and has no net moment either, so its temperatures are taken for the crystal's.", "The remaining notes are on the crystal's structure and ground state.", "Another structure of this formula, one built by analogy in space group R-3, lies 38 meV per atom below the crystal."]}, "run_times": {"this_property": ["r²SCAN+U+rVV10 single point, 19 runs (spin-polarised): from 6 s (20 atoms, 24 k-points) to 55 s (40 atoms, 12 k-points) on 16 vCPUs, summing to 8.4 min.", "UppASD, classical Heisenberg Monte Carlo temperature scan with the model's ground state (4 spins and 30 couplings per cell, supercells of some thousands of spins): 50 s on 16 vCPUs (AMD EPYC).", "Together these used 2.5 vCPU-hours."]}}